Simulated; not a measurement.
{"formula": "ZnBeTe2", "space_group": "I-42d", "property": "band gap under pressure", "method": {"name": "r²SCAN+rVV10, from cells of slightly less and more volume with the shape and atoms relaxed, at 0 K", "program": "dft", "known_error": "In our tests of r²SCAN on nine mostly stiff crystals without moments, the gap's dE/d ln V was on average 1.0 eV from the measured one and its dE/dP 7 meV per GPa, though a soft crystal's error per GPa can be many times that."}, "notes": ["The slopes leave out spin–orbit coupling, which can change them.", "The remaining notes are on the crystal's structure and ground state.", "The gap in r²SCAN+rVV10 is typically 20 to 30% too narrow, by our tests.", "With spin–orbit coupling a gap in r²SCAN+rVV10 is usually too narrow, so it needn't be nearer the real one than the gap without."], "values": {"gap_slope_with_pressure_meV_per_GPa": -32.6, "gap_slope_with_log_volume_eV": 1.84, "least_direct_gap_slope_with_log_volume_eV": 2.49, "hydrostatic_bulk_modulus_GPa": 56.5}, "structure": {"cell": {"a": 5.872, "c": 11.636}, "sites": [["Zn", "4a", 0, 0, 0], ["Be", "4b", 0, 0, 0.5], ["Te", "8d", 0.276, 0.25, 0.125]], "relaxed_in": "r²SCAN+rVV10", "starting_structure": "a calculated one from the Alexandria database"}, "ground_state": {"method": "r²SCAN+rVV10", "program": "dft", "energy_above_hull_meV_per_atom": 6, "band_gap_eV": 2.32, "band_gap_with_spin_orbit_eV": 2.03, "magnetic_order": "none"}, "notes_on_the_results": {"notes": ["With 2% less and more volume (steps of 0.02 in ln V), and the shape and atoms relaxed, the pressure changes by +1.18 and −1.08 GPa, which is a bulk modulus of 56.5 GPa. Each 1% of volume changes a by 0.33% and c by 0.34%.", "The r²SCAN+rVV10 gap changes by −38 meV when squeezed and by +35 meV when stretched, so dE/d ln V is 1.84 eV and dE/dP is −32.6 meV per GPa.", "The least direct gap changes by −50 meV when squeezed and by +49 meV when stretched, so its dE/d ln V is 2.49 eV and its dE/dP is −44.0 meV per GPa."]}, "run_times": {"this_property": ["r²SCAN+rVV10 relaxation in a fixed cell, 5 runs (8 atoms, 200 k-points): from 6 s (1 step) to 11 s (3 steps) on 16 vCPUs (AMD EPYC), summing to 40 s.", "r²SCAN+rVV10 single point with band energies, 3 runs (8 atoms, 75 k-points, bands at 38 k-points): 12 s each on 4 vCPUs (AMD EPYC), summing to 36 s.", "Together these used 13 vCPU-minutes."]}}